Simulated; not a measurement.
{"formula": "MgCo5(P2O7)4", "space_group": "P-1", "property": "orbital make-up of the electronic states", "method": {"name": "r²SCAN+U (U = 2.3 eV on Co), with Löwdin's projections of the states", "program": "our DFT code", "known_error": "In our tests on eleven compounds of Cr to Ni, VASP's U, which acts on other orbitals than our DFT code's, gave the d states 1 to 9 points more of the valence edge, in one made the lowest empty state another band's, and moved the d states' centre up by up to 0.4 eV and the anion's p down by up to 0.6 in the five where those were compared, while another choice of orbitals often changes a share by 10 to 60% of itself."}, "notes": ["Our DFT code projects the states on free atoms' orbitals, made orthogonal by Löwdin's method, and our own script averages over energy, so counts and shares are approximate.", "A shell's centre is the mean energy of the middle 80% of its filled states, over all its element's atoms, and its marks are the means around their 10% and 90% points. Its count includes its share of the bonds, so a formally empty shell has one too.", "What a shell has below the lowest energy that is counted, as in the 2s bands of N, O and F, is left out, so its count can be short.", "Energies are from the valence-band top, and states are counted down to −12 eV. A shell may have gaps between its marks, so its centre is a mean and needn't be a level. Weight in a distant band can pull a mark far out, and the centre too.", "The U lowers the filled states of the shell that it acts on and raises the empty ones, so these figures depend on its size.", "The shares of the highest filled and the lowest empty state are means over any states that are degenerate with them. Those within 0.3 eV can differ, since a flatter band nearby can outweigh that state.", "The rest of the states lies in shells that aren't named, such as most elements' outer s, or in no orbital, as between the atoms. Most metals' empty p shells aren't projected on, so their neighbours' counts and shares take in part of that weight.", "The remaining notes are on the crystal's structure and ground state.", "In our tests on oxides, the gap in r²SCAN with a U missed measured ones by 0.5 eV on average, and was about as often too wide as too narrow.", "r²SCAN+U can choose the wrong magnetic order, or give one to a crystal that really has none."], "caution": "The crystal's structure or ground state is in some doubt; see the notes after the results.", "structure": {"cell": {"a": 7.196, "b": 7.896, "c": 9.986, "alpha": 71.89, "beta": 89.13, "gamma": 86.81}, "sites": [["Mg", "1a", 0, 0, 0], ["Co", "1b", 0, 0, 0.5], ["Co", "2i", 0.2356, 0.3487, 0.4385], ["Co", "2i", 0.2701, 0.3735, 0.8983], ["P", "2i", 0.007, 0.2702, 0.1912], ["P", "2i", 0.2321, 0.049, 0.7538], ["P", "2i", 0.3087, 0.6876, 0.1966], ["P", "2i", 0.3378, 0.7046, 0.4839], ["O", "2i", 0.0652, 0.9113, 0.8251], ["O", "2i", 0.0936, 0.2072, 0.3409], ["O", "2i", 0.1595, 0.6044, 0.8159], ["O", "2i", 0.1479, 0.1473, 0.6039], ["O", "2i", 0.1491, 0.3234, 0.077], ["O", "2i", 0.198, 0.1658, 0.8512], ["O", "2i", 0.2136, 0.8638, 0.4874], ["O", "2i", 0.1796, 0.5374, 0.2676], ["O", "2i", 0.2049, 0.85, 0.107], ["O", "2i", 0.2429, 0.528, 0.5382], ["O", "2i", 0.4043, 0.7312, 0.3276], ["O", "2i", 0.411, 0.9521, 0.7565], ["O", "2i", 0.4838, 0.2939, 0.4345], ["O", "2i", 0.471, 0.6227, 0.1238]], "relaxed_in": "r²SCAN+U (U = 2.3 eV on Co)", "starting_structure": "a calculated one from the Materials Project"}, "values": {"filled_shells": {"Co 3d": {"electrons_per_atom": 6.8, "centre_eV": -4.89, "lower_mark_eV": -7.9, "upper_mark_eV": -1.6}, "P 3p": {"electrons_per_atom": 1.1, "centre_eV": -6.0, "lower_mark_eV": -9.6, "upper_mark_eV": -2.5}, "O 2p": {"electrons_per_atom": 5.1, "centre_eV": -3.75, "lower_mark_eV": -7.9, "upper_mark_eV": -1.1}}, "shares_within_0.3_eV_of_the_valence_band_top_percent": {"Co 3d": 66, "O 2p": 31, "P 3p": 1, "the rest": 2}, "shares_within_0.3_eV_of_the_conduction_band_bottom_percent": {"Co 3d": 63, "O 2p": 35, "P 3p": 1, "the rest": 1}, "shares_of_the_highest_filled_state_percent": {"Co 3d": 65, "O 2p": 32, "P 3p": 1, "the rest": 2}, "shares_of_the_lowest_empty_state_percent": {"Co 3d": 64, "O 2p": 34, "P 3p": 1, "the rest": 1}}, "ground_state": {"method": "r²SCAN+U", "program": "our DFT code", "energy_above_hull_meV_per_atom": 100, "magnetic_order": "antiferromagnetic", "kind_of_order_is_decided_in_this_method": false}, "notes_on_the_results": {"notes": ["The remaining notes are on the crystal's structure and ground state.", "The electrons with a U may settle in several states, and this is the lowest that a search found in this cell."]}, "run_times": {"this_property": ["Our DFT code, r²SCAN+U single point with density of states (84 atoms, 36 k-points, 192-point k-mesh for the density of states, spin-polarised): 20 min on 16 vCPUs (Intel Xeon)."]}}